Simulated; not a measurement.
{"series": "A vacancy of O in the middle of the oxide, for amorphous Al₂O₃ between electrodes, by the electrode", "what_changes": "the electrode", "about": "These values are gathered from the members' own records, and the series may have further members that aren't given here. A pair of members is compared in the methods that have both. The methods disagree on it if two put it in opposite orders, each by more than any stated margin, and it's otherwise too close to tell if one is within that margin. Signs are counted likewise. A percentage is null where the mean size is within the margin. Agreement between methods doesn't show that they're right.", "quantities": [{"quantity": "the formation energy at the electrode's Fermi level, with atoms from their elements, in eV", "methods_and_checks": ["Plane-wave PAW DFT, with waves that fade out about a cutoff of 510 eV and end at 561, a shifted 2×2×1 k-mesh and 0.2 eV of Gaussian smearing, extrapolated to none. The meta-GGA r²SCAN relaxed all the atoms, and so did the screened hybrid HSE06 for a defect that was put over 3.5 Å into the oxide. The other values, with the meta-GGA LAK's and the GGA PBEsol's, are single points on r²SCAN's structures. Each functional's last run had a search for lower electronic states, and a free spin unless a note says otherwise. A hybrid gives the oxide the widest gap of these, and is the least suited to the metal. Against 10 measured barriers for electrons, in stacks with stoichiometric interfaces, HSE06 was 1.34 eV off on average (42% of their size), mostly too low. That failed our check, as it did no better between like cases than predicting no change. Against 8 measured barriers for electrons, in stacks with oxidised interfaces, HSE06 was 0.80 eV off on average (25% of their size), mostly too low. That failed our check, as it did no better between like cases than predicting no change. A defect's shift of the barrier had the measured sign in 9 of 9 cases in HSE06, as a median over sites, though 7 of those medians were under 0.1 eV. No formation energy or size of a shift was checked. The members also differ in their sites' own bonding. Each stack has its own density, of 6 to 11 × 10¹³ defects per cm², and no energy is corrected to a lone defect."], "members": [{"member": "Mo(110) with 6.2 more O per nm², 9.6 Å from the electrode's outer plane at interface 2, in the amorphous Al₂O₃, where O137 had three Al", "note": "Its charge state is 0 in HSE06, LAK and r²SCAN. In HSE06 and r²SCAN the bonding also changed over 5 Å from the defect (7 bonds), which is particular to this model, and the bands' shifts include that dipole. Atoms there moved by up to 1.2 Å, so in another cell the energy could differ by half an eV or more. ", "HSE06": 5.89, "LAK": 6.43, "r²SCAN": 6.37}, {"member": "Mo(110), 8.9 Å from the electrode's outer plane at interface 1, in the amorphous Al₂O₃, where O193 had three Al", "note": "Its charge state is 0 in HSE06, LAK and r²SCAN. ", "HSE06": 6.51, "LAK": 6.71, "r²SCAN": 6.76}, {"member": "Pt(111), 9.0 Å from the electrode's outer plane at interface 2, in the amorphous Al₂O₃, where O108 had three Al", "note": "Its charge state is +2 in HSE06, LAK and r²SCAN. In HSE06 and r²SCAN the bonding also changed over 5 Å from the defect (12 bonds), which is particular to this model, and the bands' shifts include that dipole. Atoms there moved by up to 1.2 Å, so in another cell the energy could differ by half an eV or more. With a free spin HSE06 makes a false magnet of this electrode (0.50 μB on its average atom), so its values here have no spin. With a free spin LAK makes a false magnet of this electrode (0.47 μB on its average atom), so its values here have no spin. In r²SCAN this glass's bands lie about 0.5 eV lower in its middle than near its faces, which a charged defect feels, and which the given edges average out. ", "HSE06": 2.37, "LAK": 2.72, "r²SCAN": 2.6}, {"member": "Ru(0001), 9.4 Å from the electrode's outer plane at interface 1, in the amorphous Al₂O₃, where O191 had four Al", "note": "Its charge state is +2 in HSE06, LAK and r²SCAN. In HSE06 and r²SCAN the bonding also changed over 5 Å from the defect (6 bonds), which is particular to this model, and the bands' shifts include that dipole. Atoms there moved by up to 1.5 Å, so in another cell the energy could differ by half an eV or more. By a continuum model that is good to about a factor of two, with a charge of +2 its periodic copies raise the formation energy by roughly 0.7 eV, against a lone defect's between the same electrodes. With a free spin HSE06 makes a false magnet of this electrode (0.30 μB on its average atom), so its values here have no spin. In LAK the spins of far atoms differ from the clean stack's, which adds noise to that energy. So the bands' shifts may include about that much of the stack's own rearrangement. ", "HSE06": 3.56, "LAK": 3.91, "r²SCAN": 4.02}, {"member": "TaN(001) with 4.8 more O per nm², 9.5 Å from the electrode's outer plane at interface 1, in the amorphous Al₂O₃, where O298 had two Al", "note": "Its charge state is 0 in HSE06, LAK and r²SCAN. In r²SCAN this glass's bands lie about 0.4 eV higher in its middle than near its faces, which a charged defect feels, and which the given edges average out. ", "LAK": 6.07, "r²SCAN": 6.06}, {"member": "TaN(001), 8.8 Å from the electrode's outer plane at interface 2, in the amorphous Al₂O₃, where O138 had three Al", "note": "Its charge state is 0 in HSE06, LAK and r²SCAN. In r²SCAN Al268 and Al152 have moved in a chain, so in effect one Al has left its site, 7.2 Å from the electrode's outer plane at interface 2, in the amorphous Al₂O₃, for a place 3.2 Å away and 8.7 Å from the electrode's outer plane at interface 1, in the amorphous Al₂O₃. So the values are of the defect together with that rearrangement. In HSE06 and r²SCAN the bonding also changed over 5 Å from the defect (8 bonds), which is particular to this model, and the bands' shifts include that dipole. Atoms there moved by up to 0.9 Å, so in another cell the energy could differ by half an eV or more. The clean oxide has filled states of its own in its gap, 1.7 eV under the Fermi level in r²SCAN. ", "HSE06": 6.06, "LAK": 6.06, "r²SCAN": 6.23}, {"member": "TiN(001) with 5.2 more O per nm², 9.3 Å from the electrode's outer plane at interface 2, in the amorphous Al₂O₃, where O248 had four Al", "note": "Its charge state is +2 in HSE06, LAK and r²SCAN. In HSE06 and r²SCAN the bonding also changed over 5 Å from the defect (Al194–O230, Al257–O310 and Al168–O230), which is particular to this model, and the bands' shifts include that dipole. By a continuum model that is good to about a factor of two, with a charge of +2 its periodic copies raise the formation energy by roughly 0.5 eV, against a lone defect's between the same electrodes. "}, {"member": "TiN(001), 8.7 Å from the electrode's outer plane at interface 2, in the amorphous Al₂O₃, where O241 had three Al", "note": "Its charge state is 0 in HSE06, LAK and r²SCAN. In r²SCAN this glass's bands lie about 0.6 eV lower in its middle than near its faces, which a charged defect feels, and which the given edges average out. ", "HSE06": 6.39, "LAK": 6.63, "r²SCAN": 6.68}, {"member": "W(110) with 6.2 more O per nm², 9.5 Å from the electrode's outer plane at interface 2, in the amorphous Al₂O₃, where O123 had three Al", "note": "Its charge state is 0 in HSE06, LAK and r²SCAN. ", "HSE06": 5.84, "LAK": 5.99, "r²SCAN": 6.09}, {"member": "W(110), 8.4 Å from the electrode's outer plane at interface 2, in the amorphous Al₂O₃, where O189 had three Al", "note": "Its charge state is +2 in HSE06 and LAK and 0 in r²SCAN. In HSE06 the bonding also changed over 5 Å from the defect (Al90–O181, O155–Al215, O134–Al142 and Al137–O223), which is particular to this model, and the bands' shifts include that dipole. In LAK charge 0 is as low, within 0.01 eV. In r²SCAN charge +2 is only 0.05 eV higher, and may well be the lower for a lone defect. By a continuum model that is good to about a factor of two, with a charge of +2 its periodic copies raise the formation energy by roughly 0.4 eV, against a lone defect's between the same electrodes. ", "HSE06": 6.34, "LAK": 6.72, "r²SCAN": 6.75}]}, {"quantity": "the energy of moving that O atom to a place between the electrode's inner atoms, in eV", "methods_and_checks": ["Plane-wave PAW DFT, with waves that fade out about a cutoff of 510 eV and end at 561, a shifted 2×2×1 k-mesh and 0.2 eV of Gaussian smearing, extrapolated to none. The meta-GGA r²SCAN relaxed all the atoms, and so did the screened hybrid HSE06 for a defect that was put over 3.5 Å into the oxide. The other values, with the meta-GGA LAK's and the GGA PBEsol's, are single points on r²SCAN's structures. Each functional's last run had a search for lower electronic states, and a free spin unless a note says otherwise. A hybrid gives the oxide the widest gap of these, and is the least suited to the metal. Against 10 measured barriers for electrons, in stacks with stoichiometric interfaces, HSE06 was 1.34 eV off on average (42% of their size), mostly too low. That failed our check, as it did no better between like cases than predicting no change. Against 8 measured barriers for electrons, in stacks with oxidised interfaces, HSE06 was 0.80 eV off on average (25% of their size), mostly too low. That failed our check, as it did no better between like cases than predicting no change. A defect's shift of the barrier had the measured sign in 9 of 9 cases in HSE06, as a median over sites, though 7 of those medians were under 0.1 eV. No formation energy or size of a shift was checked. The members also differ in their sites' own bonding. Each stack has its own density, of 6 to 11 × 10¹³ defects per cm², and no energy is corrected to a lone defect."], "members": [{"member": "Mo(110) with 6.2 more O per nm², 9.6 Å from the electrode's outer plane at interface 2, in the amorphous Al₂O₃, where O137 had three Al", "note": "Its charge state is 0 in HSE06, LAK and r²SCAN. In HSE06 and r²SCAN the bonding also changed over 5 Å from the defect (7 bonds), which is particular to this model, and the bands' shifts include that dipole. Atoms there moved by up to 1.2 Å, so in another cell the energy could differ by half an eV or more. ", "HSE06": 5.2, "LAK": 5.41, "r²SCAN": 5.24}, {"member": "Mo(110), 8.9 Å from the electrode's outer plane at interface 1, in the amorphous Al₂O₃, where O193 had three Al", "note": "Its charge state is 0 in HSE06, LAK and r²SCAN. ", "HSE06": 6.1, "LAK": 6.04, "r²SCAN": 6.01}, {"member": "Pt(111), 9.0 Å from the electrode's outer plane at interface 2, in the amorphous Al₂O₃, where O108 had three Al", "note": "Its charge state is +2 in HSE06, LAK and r²SCAN. In HSE06 and r²SCAN the bonding also changed over 5 Å from the defect (12 bonds), which is particular to this model, and the bands' shifts include that dipole. Atoms there moved by up to 1.2 Å, so in another cell the energy could differ by half an eV or more. With a free spin HSE06 makes a false magnet of this electrode (0.50 μB on its average atom), so its values here have no spin. With a free spin LAK makes a false magnet of this electrode (0.47 μB on its average atom), so its values here have no spin. In r²SCAN this glass's bands lie about 0.5 eV lower in its middle than near its faces, which a charged defect feels, and which the given edges average out. ", "HSE06": 3.22, "LAK": 3.61, "r²SCAN": 3.48}, {"member": "Ru(0001), 9.4 Å from the electrode's outer plane at interface 1, in the amorphous Al₂O₃, where O191 had four Al", "note": "Its charge state is +2 in HSE06, LAK and r²SCAN. In HSE06 and r²SCAN the bonding also changed over 5 Å from the defect (6 bonds), which is particular to this model, and the bands' shifts include that dipole. Atoms there moved by up to 1.5 Å, so in another cell the energy could differ by half an eV or more. By a continuum model that is good to about a factor of two, with a charge of +2 its periodic copies raise the formation energy by roughly 0.7 eV, against a lone defect's between the same electrodes. With a free spin HSE06 makes a false magnet of this electrode (0.30 μB on its average atom), so its values here have no spin. In LAK the spins of far atoms differ from the clean stack's, which adds noise to that energy. So the bands' shifts may include about that much of the stack's own rearrangement. ", "HSE06": 4.66, "LAK": 4.93, "r²SCAN": 4.96}, {"member": "TaN(001) with 4.8 more O per nm², 9.5 Å from the electrode's outer plane at interface 1, in the amorphous Al₂O₃, where O298 had two Al", "note": "Its charge state is 0 in HSE06, LAK and r²SCAN. In r²SCAN this glass's bands lie about 0.4 eV higher in its middle than near its faces, which a charged defect feels, and which the given edges average out. ", "HSE06": 5.32, "LAK": 4.61, "r²SCAN": 5.07}, {"member": "TiN(001) with 5.2 more O per nm², 9.3 Å from the electrode's outer plane at interface 2, in the amorphous Al₂O₃, where O248 had four Al", "note": "Its charge state is +2 in HSE06, LAK and r²SCAN. In HSE06 and r²SCAN the bonding also changed over 5 Å from the defect (Al194–O230, Al257–O310 and Al168–O230), which is particular to this model, and the bands' shifts include that dipole. By a continuum model that is good to about a factor of two, with a charge of +2 its periodic copies raise the formation energy by roughly 0.5 eV, against a lone defect's between the same electrodes. "}, {"member": "W(110) with 6.2 more O per nm², 9.5 Å from the electrode's outer plane at interface 2, in the amorphous Al₂O₃, where O123 had three Al", "note": "Its charge state is 0 in HSE06, LAK and r²SCAN. ", "HSE06": 6.6, "LAK": 6.77, "r²SCAN": 6.46}, {"member": "W(110), 8.4 Å from the electrode's outer plane at interface 2, in the amorphous Al₂O₃, where O189 had three Al", "note": "Its charge state is +2 in HSE06 and LAK and 0 in r²SCAN. In HSE06 the bonding also changed over 5 Å from the defect (Al90–O181, O155–Al215, O134–Al142 and Al137–O223), which is particular to this model, and the bands' shifts include that dipole. In LAK charge 0 is as low, within 0.01 eV. In r²SCAN charge +2 is only 0.05 eV higher, and may well be the lower for a lone defect. By a continuum model that is good to about a factor of two, with a charge of +2 its periodic copies raise the formation energy by roughly 0.4 eV, against a lone defect's between the same electrodes. ", "HSE06": 7.05, "LAK": 7.46, "r²SCAN": 7.05}]}, {"quantity": "the energy of moving that O atom to a place in a vacancy of N that the electrode already has, in eV", "methods_and_checks": ["Plane-wave PAW DFT, with waves that fade out about a cutoff of 510 eV and end at 561, a shifted 2×2×1 k-mesh and 0.2 eV of Gaussian smearing, extrapolated to none. The meta-GGA r²SCAN relaxed all the atoms, and so did the screened hybrid HSE06 for a defect that was put over 3.5 Å into the oxide. The other values, with the meta-GGA LAK's and the GGA PBEsol's, are single points on r²SCAN's structures. Each functional's last run had a search for lower electronic states, and a free spin unless a note says otherwise. A hybrid gives the oxide the widest gap of these, and is the least suited to the metal. Against 10 measured barriers for electrons, in stacks with stoichiometric interfaces, HSE06 was 1.34 eV off on average (42% of their size), mostly too low. That failed our check, as it did no better between like cases than predicting no change. Against 8 measured barriers for electrons, in stacks with oxidised interfaces, HSE06 was 0.80 eV off on average (25% of their size), mostly too low. That failed our check, as it did no better between like cases than predicting no change. A defect's shift of the barrier had the measured sign in 9 of 9 cases in HSE06, as a median over sites, though 7 of those medians were under 0.1 eV. No formation energy or size of a shift was checked. The members also differ in their sites' own bonding. Each stack has its own density, of 6 to 11 × 10¹³ defects per cm², and no energy is corrected to a lone defect."], "members": [{"member": "TiN(001) with 5.2 more O per nm², 9.3 Å from the electrode's outer plane at interface 2, in the amorphous Al₂O₃, where O248 had four Al", "note": "Its charge state is +2 in HSE06, LAK and r²SCAN. In HSE06 and r²SCAN the bonding also changed over 5 Å from the defect (Al194–O230, Al257–O310 and Al168–O230), which is particular to this model, and the bands' shifts include that dipole. By a continuum model that is good to about a factor of two, with a charge of +2 its periodic copies raise the formation energy by roughly 0.5 eV, against a lone defect's between the same electrodes. "}, {"member": "TiN(001), 8.7 Å from the electrode's outer plane at interface 2, in the amorphous Al₂O₃, where O241 had three Al", "note": "Its charge state is 0 in HSE06, LAK and r²SCAN. In r²SCAN this glass's bands lie about 0.6 eV lower in its middle than near its faces, which a charged defect feels, and which the given edges average out. ", "HSE06": 2.37, "LAK": 2.14, "r²SCAN": 2.07}]}]}